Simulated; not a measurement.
{"formula": "BaWO4", "space_group": "I4_1/a", "property": "the gap and the moments in a hybrid functional", "method": {"name": "a hybrid functional, starting from the crystal as relaxed in r²SCAN", "program": "dft", "settings": {"hybrid": "r2SCAN0"}, "run_in": "r²SCAN0", "as_run": ["The DFT code calculated the crystal as relaxed in r²SCAN, with no atom moved, in r²SCAN0, which has 25% exact exchange at every range, with the rest of exchange and correlation from r²SCAN."], "in_general": "Bands and any moments are made self-consistent in the hybrid from the ground state's magnetic order, with atoms held and without spin–orbit coupling. The less a crystal screens, the more exact exchange it needs. In our tests against 125 nonmagnetic solids' measured gaps, HSE06 was mostly nearer where PBE0 gave under 5 eV, which averaged 0.5 too wide. PBE0 was nearer above. Beyond 6.5 eV both fell short. The DFT code gives the levels and the moments, and our own scripts find the band edges among them."}, "notes": ["The DFT code calculated the crystal as relaxed in r²SCAN, with no atom moved, in r²SCAN0, which has 25% exact exchange at every range, with the rest of exchange and correlation from r²SCAN."], "values": {"band_gap_by_r²SCAN0_in_eV": 7.42}, "structure": {"origin_choice": 2, "cell": {"a": 5.644, "c": 12.687}, "sites": [["Ba", "4a", 0, 0.25, 0.125], ["W", "4b", 0, 0.25, 0.625], ["O", "16f", 0.125, 0.0196, 0.7036]], "relaxed_in": "r²SCAN", "starting_structure": "a calculated one from the Materials Project"}, "notes_on_the_results": {"notes": ["Band gap (r²SCAN0): 7.42 eV, indirect, from Γ to the zone-boundary point k = (0, 0, 1). The least direct gap is 7.47 eV, at Γ. r²SCAN's own gap is 5.25 eV, and its least direct gap is 5.29 eV. Here k is in the reciprocal axes of the conventional cell."]}, "run_times": {"this_calculation": ["r²SCAN0 single point with band energies (12 atoms, 32 k-points, bands at 5 k-points): 46 s on 16 vCPUs (AMD EPYC)."]}}